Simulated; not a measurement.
{"formula": "Rb3TiCl6", "space_group": "C2/c", "property": "Bader charges", "method": {"name": "r²SCAN+U+rVV10 (U = 1.4 eV on Ti), with Bader's analysis of the density", "program": "our DFT code", "known_error": "In our tests on over 100 crystals, our DFT code's and VASP's mean charges of an element differed by 0.01 e in the median, and by about 0.3 e at most, in perchlorates, where our DFT code's match a calculation with all the electrons."}, "notes": ["A Bader charge is not an oxidation state: in a salt it's usually smaller, and in an alloy it also counts how the atoms share the space.", "Our own script averages the atoms' charges, and gives any maximum of the density on a bond between two like atoms of a non-metal or metalloid to those atoms.", "The remaining notes are on the crystal's structure and ground state.", "In our tests on five chlorides and bromides, the gap in r²SCAN with a U was up to 1.5 eV too narrow.", "r²SCAN+U+rVV10 can choose the wrong magnetic order, or give one to a crystal that really has none.", "A U can give moments to a compound with one d electron that really has none, as it does the metal SrVO₃, and VO₂, whose ions really pair."], "caution": "The crystal's structure or ground state is in some doubt; see the notes after the results.", "values": {"mean_charges_e": {"Rb": 0.87, "Ti": 1.94, "Cl": -0.76}, "mean_basin_volumes_Å3": {"Rb": 27.5, "Ti": 9.6, "Cl": 32.2}}, "structure": {"cell": {"a": 25.073, "b": 7.639, "c": 12.23, "beta": 100.02}, "sites": [["Rb", "8f", 0.0508, 0.2541, 0.9311], ["Rb", "8f", 0.1543, 0.3173, 0.6463], ["Rb", "8f", 0.1616, 0.188, 0.2975], ["Ti", "4c", 0.25, 0.25, 0], ["Ti", "4e", 0, 0.215, 0.25], ["Cl", "8f", 0.0564, 0.2194, 0.429], ["Cl", "8f", 0.0555, 0.4449, 0.1823], ["Cl", "8f", 0.0565, 0.0211, 0.6905], ["Cl", "8f", 0.1743, 0.4434, 0.9215], ["Cl", "8f", 0.1815, 0.0444, 0.034], ["Cl", "8f", 0.2498, 0.1163, 0.8166]], "relaxed_in": "r²SCAN+U+rVV10 (U = 1.4 eV on Ti)", "starting_structure": "a calculated one from the Materials Cloud three-dimensional crystals database, as copied in the data set Massive Atomic Diversity"}, "ground_state": {"method": "r²SCAN+U+rVV10", "program": "our DFT code", "energy_above_hull_meV_per_atom": 0, "magnetic_order": "ferromagnetic", "kind_of_order_is_decided_in_this_method": false}, "notes_on_the_results": {"notes": ["The remaining notes are on the crystal's structure and ground state.", "The magnetic order is undecided, since the lowest states are too close to rank with confidence.", "The gap depends on the order: in r²SCAN+U+rVV10 and on the same k-points, another state, with opposed spins and no net moment, has a gap that is 0.08 eV wider."]}, "run_times": {"this_property": ["Our DFT code, r²SCAN+U+rVV10 single point with Bader charges (40 atoms, 36 k-points, spin-polarised): 2.1 min on 16 vCPUs (AMD EPYC)."]}}